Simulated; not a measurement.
{"formula": "Ca2Ti6O11N2", "space_group": "Cm", "property": "electric field gradients and quadrupole couplings", "method": {"name": "r²SCAN", "program": "dft", "known_error": "In our tests on 74 crystals, 83 quadrupole couplings of various elements lay typically 10% from the measured ones, and within 25% four times in five, though small ones can be far off."}, "notes": ["The gradients are for atoms at rest. Vzz is the tensor's principal value of largest size. A coupling is the size of eQVzz/h, for the isotope's tabulated quadrupole moment Q (Stone, IAEA, INDC(NDS)-0833, 2021). A site's number counts its element's sites in the structure's order.", "The remaining notes are on the crystal's structure and ground state.", "The gap in r²SCAN is typically 20 to 30% too narrow, by our tests."], "caution": "Some of these results are doubtful; see the notes after them.", "structure": {"cell": {"a": 14.866, "b": 3.724, "c": 9.449, "beta": 99.84}, "sites": [["Ca", "2a", 0, 0, 0], ["Ca", "2a", 0.0845, 0, 0.5439], ["Ti", "2a", 0.3082, 0, 0.0567], ["Ti", "2a", 0.3652, 0, 0.3818], ["Ti", "2a", 0.4203, 0, 0.7233], ["Ti", "2a", 0.6567, 0, 0.8847], ["Ti", "2a", 0.6896, 0, 0.2466], ["Ti", "2a", 0.7723, 0, 0.5852], ["O", "2a", 0.1827, 0, 0.925], ["O", "2a", 0.2325, 0, 0.242], ["O", "2a", 0.28, 0, 0.5523], ["O", "2a", 0.3824, 0, 0.9298], ["O", "2a", 0.4084, 0, 0.2163], ["O", "2a", 0.4658, 0, 0.5273], ["O", "2a", 0.5949, 0, 0.103], ["O", "2a", 0.6438, 0, 0.4112], ["O", "2a", 0.6786, 0, 0.6941], ["O", "2a", 0.7757, 0, 0.0641], ["O", "2a", 0.8292, 0, 0.3935], ["N", "2a", 0.5352, 0, 0.8248], ["N", "2a", 0.8809, 0, 0.714]], "relaxed_in": "r²SCAN", "starting_structure": "a calculated one from the Alexandria database"}, "values": {"sites": {"Ca1": {"Vzz_1e21_V_per_m2": 3.64, "asymmetry": 0.95, "isotope": "43Ca", "quadrupole_coupling_size_MHz": 3.59, "highest_NQR_line_MHz": 0.694}, "Ca2": {"Vzz_1e21_V_per_m2": -3.66, "asymmetry": 0.75, "isotope": "43Ca", "quadrupole_coupling_size_MHz": 3.61, "highest_NQR_line_MHz": 0.727}, "Ti1": {"Vzz_1e21_V_per_m2": 2.28, "asymmetry": 0.03, "isotope": "49Ti", "quadrupole_coupling_size_MHz": 13.6, "highest_NQR_line_MHz": 2.92}, "Ti2": {"Vzz_1e21_V_per_m2": -3.03, "asymmetry": 0.98, "isotope": "49Ti", "quadrupole_coupling_size_MHz": 18.1, "highest_NQR_line_MHz": 3.48}, "Ti3": {"Vzz_1e21_V_per_m2": -5.88, "asymmetry": 0.99, "isotope": "49Ti", "quadrupole_coupling_size_MHz": 35.1, "highest_NQR_line_MHz": 6.73}, "Ti4": {"Vzz_1e21_V_per_m2": 5.32, "asymmetry": 0.38, "isotope": "49Ti", "quadrupole_coupling_size_MHz": 31.8, "highest_NQR_line_MHz": 6.71}, "Ti5": {"Vzz_1e21_V_per_m2": -3.74, "asymmetry": 0.67, "isotope": "49Ti", "quadrupole_coupling_size_MHz": 22.3, "highest_NQR_line_MHz": 4.56}, "Ti6": {"Vzz_1e21_V_per_m2": 3.68, "asymmetry": 0.61, "isotope": "49Ti", "quadrupole_coupling_size_MHz": 22.0, "highest_NQR_line_MHz": 4.53}, "O1": {"Vzz_1e21_V_per_m2": -1.57, "asymmetry": 0.45, "isotope": "17O", "quadrupole_coupling_size_MHz": 0.972, "highest_NQR_line_MHz": 0.281}, "O2": {"Vzz_1e21_V_per_m2": 2.02, "asymmetry": 0.77, "isotope": "17O", "quadrupole_coupling_size_MHz": 1.25, "highest_NQR_line_MHz": 0.343}, "O3": {"Vzz_1e21_V_per_m2": 0.96, "asymmetry": 0.62, "isotope": "17O", "quadrupole_coupling_size_MHz": 0.592, "highest_NQR_line_MHz": 0.167}, "O4": {"Vzz_1e21_V_per_m2": -1.18, "asymmetry": 0.66, "isotope": "17O", "quadrupole_coupling_size_MHz": 0.73, "highest_NQR_line_MHz": 0.204}, "O5": {"Vzz_1e21_V_per_m2": -1.46, "asymmetry": 0.48, "isotope": "17O", "quadrupole_coupling_size_MHz": 0.903, "highest_NQR_line_MHz": 0.26}, "O6": {"Vzz_1e21_V_per_m2": -0.84, "asymmetry": 0.16, "isotope": "17O", "quadrupole_coupling_size_MHz": 0.523, "highest_NQR_line_MHz": 0.156}, "O7": {"Vzz_1e21_V_per_m2": -1.55, "asymmetry": 0.25, "isotope": "17O", "quadrupole_coupling_size_MHz": 0.957, "highest_NQR_line_MHz": 0.284}, "O8": {"Vzz_1e21_V_per_m2": -1.15, "asymmetry": 0.74, "isotope": "17O", "quadrupole_coupling_size_MHz": 0.715, "highest_NQR_line_MHz": 0.197}, "O9": {"Vzz_1e21_V_per_m2": -1.87, "asymmetry": 0.19, "isotope": "17O", "quadrupole_coupling_size_MHz": 1.16, "highest_NQR_line_MHz": 0.345}, "O10": {"Vzz_1e21_V_per_m2": -1.43, "asymmetry": 0.73, "isotope": "17O", "quadrupole_coupling_size_MHz": 0.883, "highest_NQR_line_MHz": 0.244}, "O11": {"Vzz_1e21_V_per_m2": 1.88, "asymmetry": 0.29, "isotope": "17O", "quadrupole_coupling_size_MHz": 1.17, "highest_NQR_line_MHz": 0.344}, "N1": {"Vzz_1e21_V_per_m2": -2.18, "asymmetry": 0.91, "Vzz_axis": "towards a neighbouring Ti", "isotope": "14N", "quadrupole_coupling_size_MHz": 1.08, "highest_NQR_line_MHz": 1.05}, "N2": {"Vzz_1e21_V_per_m2": 1.69, "asymmetry": 0.81, "Vzz_axis": "at 82° to its shortest bond (to Ti)", "isotope": "14N", "quadrupole_coupling_size_MHz": 0.835, "highest_NQR_line_MHz": 0.796}}}, "ground_state": {"method": "r²SCAN", "program": "dft", "energy_above_hull_meV_per_atom": 82, "magnetic_order": "none"}, "notes_on_the_results": {"notes": ["By Löwdin's projections, N1's p orbital along the axis of Vzz holds 1.34 electrons, and the two across it 1.39 each on average; N2's p orbital along the axis of Vzz holds 1.38 electrons, and the two across it 1.40 each on average. These counts move charge from anions to cations, so they compare only between sites with like neighbours, and to about 0.03 electron. In our tests an imbalance of under 0.2 electron followed the gradient poorly.", "Where the asymmetry is near 1, Vzz's sign and axis say little.", "The remaining notes are on the crystal's structure and ground state.", "Another structure of this formula, one from the Materials Project in space group Cm too but with its atoms arranged differently, lies 13 meV per atom below the crystal."]}, "run_times": {"this_property": ["r²SCAN single point with electric field gradients (21 atoms, 144 k-points): 16 s on 16 vCPUs (Intel Xeon).", "r²SCAN single point (21 atoms, 144 k-points): 29 s on 16 vCPUs (Intel Xeon).", "Together these used 12 vCPU-minutes."]}}